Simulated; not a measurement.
{"formula": "Sr2Au2Bi", "space_group": "Immm", "property": "plasma frequency and Fermi velocity", "method": {"name": "r²SCAN+rVV10", "program": "Our DFT code and BoltzTraP2 26.3.1", "known_error": "In our tests on 28 metals, its plasma frequencies missed the measured ones by 13% in the median and were mostly too high, most of all in the magnets Fe and FeSn, at 1.7 and 2.6 times the measured."}, "notes": ["BoltzTraP2 interpolated the bands from 244 irreducible k-points. The sums over the Fermi surface are at 300 K, without spin–orbit coupling. The plasma frequency is Drude's, unscreened. All electrons are taken to have one mean free path λ, which isn't calculated. Correlations that make electrons heavier are left out."], "structure": {"cell": {"a": 4.745, "b": 6.776, "c": 8.718}, "sites": [["Sr", "4i", 0, 0, 0.2899], ["Au", "4g", 0, 0.2976, 0], ["Bi", "2b", 0, 0.5, 0.5]], "relaxed_in": "r²SCAN+rVV10", "starting_structure": "a calculated one from the Alexandria database"}, "values": {"plasma_frequency_eV": 4.5, "rms_fermi_velocity_1e5_m_per_s": 7.61, "resistivity_times_mean_free_path_1e-16_ohm_m2": 20.3, "lowest_plasma_frequency_eV": 2.95, "highest_plasma_frequency_eV": 5.71, "resistivity_times_mean_free_path_along_best_axis_1e-16_ohm_m2": 14.6, "resistivity_times_mean_free_path_along_worst_axis_1e-16_ohm_m2": 32.1}, "ground_state": {"method": "r²SCAN+rVV10", "program": "our DFT code", "energy_above_hull_meV_per_atom": 69, "magnetic_order": "none"}, "repeats": [{"of": "a sum over the Fermi surface", "report": ["Fermi surface at 300 K, on the structure that our DFT code relaxed, by BoltzTraP2 on VASP's bands in r²SCAN+rVV10 without spin–orbit coupling.", "The plasma frequency is 5.71 eV along b, 4.41 along a and 2.95 along c, with a root mean square of 4.50. The root-mean-square velocity is 7.62 × 10⁵ m/s. On its own k-mesh and at 300 K, this sum has 0.37 states per eV and atom at the Fermi level.", "With one mean free path for all electrons, the resistivity times that path is 14.6 × 10⁻¹⁶ Ω m² along b, 20.8 along a and 32.1 along c, with a harmonic mean of 20.3.", "Each run chooses its own uniform k-mesh, which here has 1,536 points, so part of any difference from another run may be the mesh's."], "run_times": {"this_calculation": ["BoltzTraP2, band interpolation and Boltzmann transport, 2 runs (5 atoms, 2 bands): 7 s (102 irreducible k-points) and 8 s (244 irreducible k-points) on 4 vCPUs (Intel Xeon)."]}}], "notes_on_the_results": {"notes": ["The plasma frequency is 5.71 eV along b, 4.41 along a and 2.95 along c, with a root mean square of 4.50. On their own k-mesh, these sums have 0.38 states per eV and atom at the Fermi level.", "The resistivity times λ is 14.6 × 10⁻¹⁶ Ω m² along b, 20.8 along a and 32.1 along c, with a harmonic mean of 20.3.", "The remaining notes are on the crystal's structure and ground state.", "Another structure of this formula, one from OQMD in space group Cmmm, lies 57 meV per atom below the crystal."]}, "run_times": {"this_property": ["Our DFT code, r²SCAN+rVV10 single point with band energies (5 atoms, 360 k-points, bands at 102 k-points): 18 s on 4 vCPUs (AMD EPYC).", "Our DFT code, r²SCAN+rVV10 single point with band energies, 2 runs (5 atoms, 360 k-points): 8 s (bands at 244 k-points) and 11 s (bands at 320 k-points) on 16 vCPUs (AMD EPYC).", "BoltzTraP2, band interpolation and Boltzmann transport, 2 runs (5 atoms, 2 bands): 7 s (102 irreducible k-points) and 8 s (244 irreducible k-points) on 4 vCPUs (Intel Xeon).", "Together these used 7.3 vCPU-minutes."]}}